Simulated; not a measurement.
{"formula": "YVSi", "space_group": "P4/nmm", "property": "plasma frequency and Fermi velocity", "method": {"name": "r²SCAN", "program": "The DFT code and BoltzTraP2 26.3.1", "known_error": "In our tests on 28 metals, its plasma frequencies missed the measured ones by 13% in the median and were mostly too high, most of all in the magnets Fe and FeSn, at 1.7 and 2.6 times the measured."}, "notes": ["BoltzTraP2 interpolated the bands from 440 irreducible k-points. The sums over the Fermi surface are at 300 K, without spin–orbit coupling. The plasma frequency is Drude's, unscreened. All electrons are taken to have one mean free path λ, which isn't calculated. Correlations that make electrons heavier are left out.", "These are the figures of the magnetic order that is given, and can change much with that order.", "The remaining notes are on the crystal's structure and ground state.", "r²SCAN can give a metal moments that are too large, or that the real one lacks, and can choose the wrong order."], "structure": {"origin_choice": 2, "cell": {"a": 3.856, "c": 7.673}, "sites": [["Y", "2c", 0.25, 0.25, 0.3472], ["V", "2a", 0.75, 0.25, 0], ["Si", "2c", 0.25, 0.25, 0.7834]], "relaxed_in": "r²SCAN", "starting_structure": "a calculated one from the Alexandria database"}, "values": {"plasma_frequency_eV": 3.06, "rms_fermi_velocity_1e5_m_per_s": 4.05, "resistivity_times_mean_free_path_1e-16_ohm_m2": 21.8, "lowest_plasma_frequency_eV": 1.9, "highest_plasma_frequency_eV": 3.5, "resistivity_times_mean_free_path_along_best_axis_1e-16_ohm_m2": 16.9, "resistivity_times_mean_free_path_along_worst_axis_1e-16_ohm_m2": 53.4, "spin_polarisation_of_current_percent": 33}, "ground_state": {"method": "r²SCAN", "program": "dft", "energy_above_hull_meV_per_atom": 42, "magnetic_order": "ferromagnetic"}, "notes_on_the_results": {"notes": ["The plasma frequency is 3.50 eV in the ab plane and 1.90 along c, with a root mean square of 3.06.", "The resistivity times λ is 16.9 × 10⁻¹⁶ Ω m² in the ab plane and 53.4 along c, with a harmonic mean of 21.8.", "The mean plasma frequency is 2.49 eV for the majority spin and 1.77 eV for the minority spin, which add in squares. In these sums the two spins have 0.28 and 0.14 states per eV and atom, with root-mean-square velocities of 4.04 and 4.07 × 10⁵ m/s. With one relaxation time, the current's spin polarisation is 33%, in favour of the majority spin."]}, "run_times": {"this_property": ["r²SCAN single point with band energies (6 atoms, 784 k-points, bands at 75 k-points, spin-polarised): 44 s on 4 vCPUs (Intel Xeon).", "r²SCAN single point with band energies, 4 runs (6 atoms, 784 k-points, spin-polarised): from 11 s (bands at 175 k-points) to 15 s (bands at 440 k-points) on 16 vCPUs (Intel Xeon), summing to 53 s.", "BoltzTraP2, band interpolation and Boltzmann transport, 3 runs (6 atoms, 11 bands): from 4 s (75 irreducible k-points) to 5 s (175 irreducible k-points) on 4 vCPUs (AMD EPYC), summing to 13 s.", "Together these used 18 vCPU-minutes."]}}